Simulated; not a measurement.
{"formula": "Fr2NaEuF6", "space_group": "Fm-3m", "property": "Mössbauer parameters", "of": {"nucleus": "151Eu"}, "method": {"name": "r²SCAN", "program": "dft", "known_error": "In our tests its isomer shifts missed 26 measured ones by 1.3 mm/s on average, of a range of 14."}, "notes": ["The parameters are for atoms at rest. Velocities are for the γ ray of 21.54 keV. The coupling is eQVzz, for the ground level's tabulated quadrupole moment Q of +903 mb (Stone, IAEA, INDC(NDS)-0833, 2021).", "The isomer shift is against EuF₃, from the density at the nucleus by a straight line that is fitted to the measured shifts of 26 sites. It spreads the shifts of Eu(II) about half as widely again as they are measured. For Eu(III) it has held only in oxides and a fluoride. Beside Cl and Br, r²SCAN left that ion partly divalent, and its shift 4 mm/s too low. We haven't compared this nucleus's calculated couplings with measured ones.", "Spin–orbit coupling is left out, which can move the gradients at and beside Eu. In our tests it moved some heavy elements' by next to nothing, and Bi's in Bi₂Se₃ by over half.", "The gradients are those of the magnetic state, whose order, uneven filling of the orbitals or slight distortion can give a site a gradient or an asymmetry that the structure's symmetry forbids.", "The remaining notes are on the crystal's structure and ground state.", "Nearly all the compounds of Fr from which the hull is built are copies of like elements' compounds, so a missing competing phase is likelier than usual.", "r²SCAN puts Eu's filled 4f levels too high, which narrows the gap of a compound of divalent Eu or closes it, and its volume can be 5% too small. It also binds trivalent Eu too weakly, by about 0.6 eV for each Eu atom beyond its usual error, in our test against measurement.", "Beside the open 4f shell of trivalent Ce, Eu or Yb, the gap in r²SCAN usually opens at the 4f levels, and was 4 to 8 times too narrow in our tests on five oxides.", "With spin–orbit coupling a gap in r²SCAN is usually too narrow, so it needn't be nearer the real one than the gap without.", "r²SCAN can choose the wrong magnetic order, or give one to a crystal that really has none."], "caution": "The crystal's structure or ground state is in some doubt; see the notes after the results.", "structure": {"cell": {"a": 9.207}, "sites": [["Fr", "8c", 0.25, 0.25, 0.25], ["Na", "4a", 0, 0, 0], ["Eu", "4b", 0.5, 0.5, 0.5], ["F", "24e", 0.257, 0, 0]], "relaxed_in": "r²SCAN", "starting_structure": "a guess, made by putting other elements into another crystal's structure, with its cell estimated from like compounds, by learned potentials and a fit to DFT's volumes"}, "values": {"sites": {"Eu": {"isomer_shift_mm_per_s": 2.4, "quadrupole_coupling_mm_per_s": null}}}, "ground_state": {"method": "r²SCAN", "program": "dft", "energy_above_hull_meV_per_atom": 0, "magnetic_order": "ferromagnetic", "kind_of_order_is_decided_in_this_method": false}, "notes_on_the_results": {"notes": ["At Eu the calculation gives a quadrupole coupling eQVzz of +1.85 mm/s, from Vzz = +1.47 along ⟨111⟩ and η = 0, with Vzz in 10²¹ V/m².", "No quadrupole coupling is given as a value, since the f shell isn't half full, and this calculation can't be relied on for which of its orbitals are filled.", "No hyperfine field is given, since in our tests at Eu and Gd its contact part was 3 to 8 times the whole measured field.", "The structure's symmetry would allow no gradient at Eu, but the calculated crystal lies slightly off that symmetry, by too little to be shown.", "The remaining notes are on the crystal's structure and ground state.", "Its Eu has a moment of about 6 μB, which marks it as trivalent, or nearly so. The real trivalent ion has no moment in its ground state, since its orbital moment, which is left out here, cancels its spin. r²SCAN also puts its one empty majority-spin 4f level at or just above the Fermi level, which closes any real gap or makes it far too narrow.", "The magnetic order is undecided, since the lowest states are too close to rank with confidence.", "A distortion to a lower symmetry strains the crystal by up to 0.5% and shifts atoms by up to 0.02 Å, which is averaged out in the structure that is given."]}, "run_times": {"this_property": ["r²SCAN single point with electric field gradients (10 atoms, 6×6×6 k-mesh, spin-polarised): 43 s on 4 vCPUs (Intel Xeon)."]}}